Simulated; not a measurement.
{"material": "Ag(111) on SnO₂(100) (rutile structure)", "family": "metal films on oxides and halides", "design": {"metal": "Ag(111)", "substrate": "SnO2(100)"}, "interface": "Ag(111) on SnO₂(100) (rutile structure)", "metal_structure": "fcc", "model": "A clean film on a clean face, at 0 K. It is strained to a common cell with at least six of its atoms to a layer, and never to a smaller one or a multiple of that, even where the two lattices match, so it usually meets the face at many different sites. The work of adhesion is the work to part them, or twice the metal's surface energy if that is less. The contact angle follows from it by the Young–Dupré equation.", "method": "r²SCAN+rVV10 with PAW at 450 eV, in the DFT code. The learned potential PET-MAD searched for the face's reconstruction and the film's placing, and DFT relaxed the lowest that it found, with the ceramic's lower half held and the film's outer layers rigid. There is no dipole correction. Each material's crystal and surface energy, and an insulator's band edges, were calculated once beforehand, and aren't among this design's timed runs.", "check_against_measurements": {"summary": "The work of adhesion was compared with published wetting, mostly read at second hand (Harding 1970, Ogino 1973, Li 1992, Gladkikh 2015, and others). Nearly all is of liquid drops, whose works were divided by 0.78, the median ratio of the liquids' measured tensions to the calculated surface energies. On 46 pairs, changes were 0.73 J/m² off, against 0.84 for predicting none, but changes of substrate alone were no better than predicting none, and Fe, Co and Ni on silica came out about 1 J/m² too low. So the least change is supported only for a change of metal. A single contact angle, fitted to all pairs, does better, at 0.60. Pairs that reacted in the laboratory were left out, though some are allowed here, such as Ti on MgO. The angle was not scored, and the height and the barrier are unchecked. Three pairs that were found later, on Y₂O₃ and BaTiO₃, were missed by 0.4 to 0.6 J/m², and leave those figures nearly as they are. Only 16 of the listed crystals were compared, so the rest are unchecked, as are films of Sb, Bi and compounds.", "properties": {"work of adhesion": {"bar": "missed, with an error in a change of 0.73 J/m² where at most 0.45 was allowed, and 73% of signs right where 80% were needed", "least_change_taken_as_resolved": "0.8 J/m²"}}, "failed": {"a work of adhesion's change between two substrates": "an error in a change of 0.68 J/m², against a bar of 0.45 and 0.60 for predicting no change"}}, "warnings": ["A barrier below about 1 eV may be no barrier at all, since r²SCAN's Fermi level stops near its own conduction edge, which lies up to 0.8 eV below HSE06's."], "caution": "Some of these results are doubtful; see the notes after them.", "work_of_adhesion_J_per_m2": 0.99, "work_to_part_J_per_m2": 0.99, "work_to_part_before_sides_relax_J_per_m2": 1.11, "work_to_part_by_PET_MAD_J_per_m2": 0.62, "contact_angle_degrees": 102, "metal_surface_energy_J_per_m2": 1.24, "ceramic_surface_energy_mean_of_both_faces_J_per_m2": 1.69, "first_layer_above_highest_ceramic_atom_angstrom": 1.98, "first_layer_to_nearest_ceramic_atom": {"Ag–O": {"least_angstrom": 2.28, "mean_angstrom": 2.61}, "Ag–Sn": {"least_angstrom": 3.07, "mean_angstrom": 3.52}}, "in_the_top_angstrom_of_a_cell_of_the_bare_face": "1 O", "area_angstrom2": 75.9, "film_principal_strains": [0.0517, 0.0031], "angle_as_laid_between_film_shortest_in_plane_bond_and_face_shortest_repeat_degrees": 18.3, "k_mesh": [4, 3, 1], "electron_barrier_with_HSE06_edges_eV": -0.63, "ceramic_HSE06_gap_on_its_mesh_eV": 2.92, "barrier_range_over_the_middle_atoms_eV": 0.18, "barrier_definition": "The bulk's HSE06 conduction edge, lined up on the electrostatic potential at the slab's middle atoms, less the slab's r²SCAN+rVV10 Fermi level. The range is the span of those atoms' line-ups. That span is between single sites of a thin, relaxed slab, and isn't the mean's error. In 173 test designs the innermost atoms alone moved the mean by at most about 0.25 eV.", "bulk_HSE06_and_r2SCAN_edges_seconds_on_16_CPUs": 33, "structure_relaxed_by_PET_MAD": {"cell_angstrom": [[-4.746, -6.395, 0.0], [9.492, -3.197, 0.0], [0.0, 0.0, 29.536]], "elements": ["O", "O", "O", "O", "O", "Sn", "Sn", "Sn", "Sn", "Sn", "O", "O", "O", "O", "O", "O", "O", "O", "O", "O", "Sn", "Sn", "Sn", "Sn", "Sn", "O", "O", "O", "O", "O", "O", "O", "O", "O", "O", "Sn", "Sn", "Sn", "Sn", "Sn", "O", "O", "O", "O", "O", "O", "O", "O", "O", "O", "Sn", "Sn", "Sn", "Sn", "Sn", "O", "O", "O", "O", "O", "Ag", "Ag", "Ag", "Ag", "Ag", "Ag", "Ag", "Ag", "Ag", "Ag", "Ag", "Ag", "Ag", "Ag", "Ag", "Ag", "Ag", "Ag", "Ag", "Ag", "Ag", "Ag", "Ag", "Ag", "Ag", "Ag", "Ag", "Ag", "Ag", "Ag", "Ag", "Ag", "Ag", "Ag", "Ag", "Ag", "Ag", "Ag", "Ag", "Ag"], "positions_angstrom": [[0.672, -4.796, 5.5], [5.417, -7.993, 5.5], [0.672, -1.598, 5.5], [5.417, -4.796, 5.5], [0.672, -7.993, 5.5], [4.809, -6.394, 6.531], [0.063, -6.394, 6.531], [4.809, -3.197, 6.531], [0.063, -3.197, 6.531], [-4.683, -6.394, 6.531], [3.701, -4.796, 7.392], [-1.045, -4.796, 7.392], [3.701, -1.598, 7.392], [-1.045, -1.598, 7.392], [3.701, -7.993, 7.392], [1.403, -6.395, 8.046], [-3.343, -6.395, 8.046], [1.403, -3.197, 8.046], [6.149, -6.395, 8.046], [6.149, -3.197, 8.046], [2.372, -4.796, 8.936], [-2.374, -4.796, 8.936], [2.372, -1.599, 8.936], [7.118, -4.796, 8.936], [2.372, -7.994, 8.936], [3.295, -6.395, 9.857], [-1.451, -6.395, 9.857], [3.295, -3.197, 9.857], [-1.451, -3.197, 9.857], [8.041, -3.197, 9.857], [0.963, -4.794, 10.474], [5.707, -7.99, 10.477], [0.959, -1.594, 10.473], [5.709, -4.794, 10.477], [0.964, -7.991, 10.475], [4.727, -6.392, 11.307], [-0.013, -6.394, 11.302], [4.735, -3.195, 11.306], [-0.019, -3.195, 11.299], [9.47, -3.195, 11.302], [3.781, -4.785, 12.258], [-0.967, -4.798, 12.245], [3.78, -1.598, 12.254], [-0.97, -1.597, 12.254], [3.778, -7.991, 12.258], [1.294, -6.392, 12.913], [-3.457, -6.394, 12.903], [1.297, -3.192, 12.892], [6.037, -6.39, 12.911], [6.047, -3.188, 12.918], [2.38, -4.783, 13.697], [-2.363, -4.797, 13.687], [2.379, -1.592, 13.692], [7.136, -4.792, 13.712], [2.4, -7.984, 13.723], [2.991, -6.364, 14.837], [-1.774, -6.395, 14.834], [2.898, -3.174, 14.88], [-1.745, -3.217, 14.809], [7.732, -3.202, 14.866], [6.862, -9.846, 17.049], [7.845, -6.925, 17.079], [4.046, -10.453, 17.022], [9.703, -9.236, 17.034], [5.921, -12.752, 17.028], [11.559, -11.507, 17.086], [12.55, -8.668, 17.082], [8.768, -12.156, 17.007], [14.483, -10.821, 17.088], [10.627, -14.366, 17.104], [5.658, -11.058, 19.319], [6.628, -8.186, 19.356], [2.824, -11.688, 19.371], [8.493, -10.457, 19.336], [9.452, -7.553, 19.339], [10.38, -12.665, 19.372], [11.332, -9.799, 19.366], [7.548, -13.324, 19.343], [13.248, -12.027, 19.371], [14.191, -9.154, 19.388], [4.446, -12.267, 21.683], [5.395, -9.389, 21.683], [6.344, -6.511, 21.683], [7.293, -11.627, 21.683], [8.242, -8.75, 21.683], [9.192, -13.866, 21.683], [10.141, -10.988, 21.683], [11.09, -8.11, 21.683], [12.039, -13.226, 21.683], [12.988, -10.348, 21.683], [6.977, -9.922, 24.036], [7.926, -7.044, 24.036], [4.129, -10.562, 24.036], [9.824, -9.282, 24.036], [6.028, -12.8, 24.036], [11.723, -11.521, 24.036], [12.672, -8.643, 24.036], [8.875, -12.16, 24.036], [14.57, -10.881, 24.036], [10.774, -14.398, 24.036]]}, "structure_relaxed_by_DFT": {"cell_angstrom": [[-4.746, -6.395, 0.0], [9.492, -3.197, 0.0], [0.0, 0.0, 29.536]], "elements": ["O", "O", "O", "O", "O", "Sn", "Sn", "Sn", "Sn", "Sn", "O", "O", "O", "O", "O", "O", "O", "O", "O", "O", "Sn", "Sn", "Sn", "Sn", "Sn", "O", "O", "O", "O", "O", "O", "O", "O", "O", "O", "Sn", "Sn", "Sn", "Sn", "Sn", "O", "O", "O", "O", "O", "O", "O", "O", "O", "O", "Sn", "Sn", "Sn", "Sn", "Sn", "O", "O", "O", "O", "O", "Ag", "Ag", "Ag", "Ag", "Ag", "Ag", "Ag", "Ag", "Ag", "Ag", "Ag", "Ag", "Ag", "Ag", "Ag", "Ag", "Ag", "Ag", "Ag", "Ag", "Ag", "Ag", "Ag", "Ag", "Ag", "Ag", "Ag", "Ag", "Ag", "Ag", "Ag", "Ag", "Ag", "Ag", "Ag", "Ag", "Ag", "Ag", "Ag", "Ag"], "positions_angstrom": [[0.672, -4.796, 5.5], [5.417, -7.993, 5.5], [0.672, -1.598, 5.5], [5.417, -4.796, 5.5], [0.672, -7.993, 5.5], [4.809, -6.394, 6.531], [0.063, -6.394, 6.531], [4.809, -3.197, 6.531], [0.063, -3.197, 6.531], [-4.683, -6.394, 6.531], [3.701, -4.796, 7.392], [-1.045, -4.796, 7.392], [3.701, -1.598, 7.392], [-1.045, -1.598, 7.392], [3.701, -7.993, 7.392], [1.403, -6.395, 8.046], [-3.343, -6.395, 8.046], [1.403, -3.197, 8.046], [6.149, -6.395, 8.046], [6.149, -3.197, 8.046], [2.372, -4.796, 8.936], [-2.374, -4.796, 8.936], [2.372, -1.599, 8.936], [7.118, -4.796, 8.936], [2.372, -7.994, 8.936], [3.295, -6.395, 9.857], [-1.451, -6.395, 9.857], [3.295, -3.197, 9.857], [-1.451, -3.197, 9.857], [8.041, -3.197, 9.857], [0.947, -4.795, 10.422], [5.687, -7.997, 10.435], [0.94, -1.589, 10.427], [5.695, -4.803, 10.434], [0.949, -7.996, 10.428], [4.731, -6.4, 11.325], [0.004, -6.396, 11.31], [4.754, -3.198, 11.319], [-0.013, -3.192, 11.304], [9.464, -3.196, 11.323], [3.77, -4.782, 12.208], [-0.981, -4.805, 12.182], [3.774, -1.601, 12.212], [-0.995, -1.604, 12.206], [3.747, -7.992, 12.22], [1.309, -6.388, 12.905], [-3.446, -6.394, 12.898], [1.324, -3.19, 12.854], [6.049, -6.412, 12.906], [6.058, -3.195, 12.926], [2.392, -4.786, 13.679], [-2.329, -4.804, 13.675], [2.39, -1.588, 13.676], [7.146, -4.811, 13.728], [2.414, -7.99, 13.76], [3.201, -6.339, 14.713], [-1.601, -6.398, 14.735], [2.979, -3.168, 14.811], [-1.518, -3.24, 14.668], [7.971, -3.233, 14.743], [6.852, -9.884, 16.843], [7.858, -6.979, 16.874], [4.096, -10.482, 16.771], [9.727, -9.275, 16.712], [5.929, -12.791, 16.768], [11.573, -11.514, 16.795], [12.574, -8.66, 16.863], [8.84, -12.168, 16.784], [14.519, -10.819, 16.767], [10.673, -14.39, 16.772], [5.66, -11.097, 19.054], [6.625, -8.199, 19.082], [2.835, -11.686, 19.083], [8.52, -10.466, 19.057], [9.478, -7.597, 19.056], [10.407, -12.696, 19.074], [11.341, -9.826, 19.073], [7.565, -13.333, 19.068], [13.268, -12.024, 19.063], [14.222, -9.17, 19.082], [4.435, -12.276, 21.354], [5.384, -9.399, 21.354], [6.333, -6.521, 21.354], [7.282, -11.637, 21.354], [8.232, -8.759, 21.354], [9.181, -13.875, 21.354], [10.13, -10.998, 21.354], [11.079, -8.12, 21.354], [12.028, -13.236, 21.354], [12.978, -10.358, 21.354], [6.966, -9.932, 23.707], [7.915, -7.054, 23.707], [4.118, -10.571, 23.707], [9.814, -9.292, 23.707], [6.017, -12.809, 23.707], [11.712, -11.53, 23.707], [12.661, -8.653, 23.707], [8.864, -12.17, 23.707], [14.56, -10.891, 23.707], [10.763, -14.408, 23.707]]}, "notes_on_the_results": {"known_limit": "The work to part is the strained film's, while the metal's surface energy is the unstrained one. The contact angle, the cap on the work of adhesion and any interface energy therefore mix the two, and may be biased where the strain changes the film's area by over 5%, as it does in this cell. The size of that bias wasn't calculated. The size of a negative barrier is unsure. Such a value says only that this method finds no barrier, with r²SCAN+rVV10's Fermi level above even HSE06's bulk conduction edge. Electrons can then enter the ceramic and bend its bands over 1 to 3 nm, so the value depends on the depth at which it's read, which here is the middle of a thin slab. On TiO₂ and titanates, and less so on NaTaO₃ and WO₃, a negative value may come more from the line-up than from bending, as it depends on which atoms place the edge. Which atoms place the edge correctly wasn't established."}, "run_times": ["search of a film's placings with PET-MAD (100 atoms): 34 s on 16 vCPUs (Intel Xeon).", "r²SCAN+rVV10 relaxation of a slab, 5 runs (40 to 100 atoms): 61 to 361 s each on 16 vCPUs (AMD EPYC, Intel Xeon).", "r²SCAN+rVV10 levels of a slab (100 atoms): 84 s on 16 vCPUs (AMD EPYC)."]}